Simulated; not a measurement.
{"formula": "TmP5O14", "space_group": "C2/c", "property": "relaxed structure and formation energy", "method": {"name": "r²SCAN", "program": "our DFT code", "known_error": "On compounds of trivalent lanthanides with 4f in the core in our tests, it missed measured volumes by 1.5% and five formation enthalpies by 0.1 eV per atom on average. Its competing phases and elements may have used any of our builds. Put on one zero, their energies agreed within 0.13 meV per atom in nine of ten, but about one magnetic run in fifty ended in another state."}, "notes": ["A learned potential took the relaxation's first steps, and DFT finished it. No distortion of lower symmetry was looked for, except any that an order of spins or orbitals brings, so the crystal may be unstable against one.", "The hull is built from a list of measured and predicted phases of these elements, in the same method. Most of those were relaxed by a learned potential and then loosely by DFT, which in a few left the potential's cell as it was.", "A label such as Tm1 counts that element's sites, in the structure's order.", "Tm is calculated as trivalent, with its 4f electrons held in the core, so their moment and levels are left out. Its PAW file is pslibrary's, regenerated with an added f projector that was set by agreement with VASP.", "Holding 4f in the core leaves false steps in formation energy from one lanthanide to the next. In our tests against measurement, and relative to La₂O₃, the sesquioxides in plain r²SCAN are bound too weakly by 0.4 eV for each Pr, 0.25 for Nd and 0.1 for Sm, and too strongly by up to 0.1 for Tb to Er and 0.2 for Tm. Gd's and Lu's, with 4f in the valence, are 0.15 and 0.2 too weak on that scale. The steps are smaller in alloys. The energy above the hull mostly cancels these steps. A frozen 4f shell overstates the lanthanides' contraction. In our r²SCAN tests against measured cells, insulators' volumes were typically 2% too large with Pr or Nd and 1 to 2% too small with Dy to Tm, against 0.5% too large with Y, La or Lu. Tm's empty 4f level may really lie below the conduction band, and narrow the gap.", "The gap in r²SCAN is usually too narrow, unless a real 4f level lies inside it."], "caution": "Some of these results are doubtful; see the notes after them.", "values": {"formation_energy_eV_per_atom": -2.549, "energy_above_hull_meV_per_atom": 0, "band_gap_eV": 6.28, "gap_is_direct": false, "least_direct_gap_eV": 6.35, "density_g_per_cm3": 3.6, "volume_Å3_per_atom": 12.62, "magnetic_order_without_4f_moments": "none", "dimensions_of_bonding": 3, "is_polar": false, "nearest_neighbours_Å": {"P–O": 1.46, "Tm–O": 2.23}, "neighbours": {"Tm1 and Tm2": "8 O at 2.23 to 2.36 Å", "P1, P2, P3, P4 and P5": "4 O at 1.46 to 1.64 Å", "O1, O2, O3, O5, O7, O8, O9 and O10": "1 P at 1.46 to 1.48 Å and 1 Tm at 2.23 to 2.36 Å", "O4, O6, O11, O12, O13 and O14": "2 P at 1.56 to 1.64 Å (125 to 142° apart)"}, "lowest_mixture_of_other_formulas": [{"formula": "TmP3O9", "space_group": "Cc", "share_of_atoms": 0.65, "formation_energy_eV_per_atom": -2.744, "structure_is_by_analogy": true}, {"formula": "P2O5", "space_group": "Pnma", "share_of_atoms": 0.35, "formation_energy_eV_per_atom": -2.118, "structure_is_from": "the Materials Project"}], "energy_above_that_mixture_meV_per_atom": -24}, "measured": ["Measured at an unlisted temperature: a = 12.822 Å, b = 12.709 Å, c = 12.358 Å and β = 91.25° (Crystal Structure Communications 11, 1695, 1982; COD 1541837). The relaxed volume is 0.3% larger. In the measured cell, the relaxed fractional coordinates put every atom within 0.05 Å of its measured place.", "Measured: volume 12.58 Å³/atom (diffraction)."], "structure": {"cell": {"a": 12.845, "b": 12.723, "c": 12.356, "beta": 91.36}, "sites": [["Tm", "4e", 0, 0.0189, 0.25], ["Tm", "4e", 0, 0.4683, 0.25], ["P", "8f", 0.0241, 0.3505, 0.534], ["P", "8f", 0.1448, 0.0341, 0.9992], ["P", "8f", 0.1495, 0.1686, 0.6031], ["P", "8f", 0.1747, 0.2474, 0.2607], ["P", "8f", 0.1829, 0.3645, 0.8905], ["O", "8f", 0.0245, 0.4007, 0.427], ["O", "8f", 0.0598, 0.4049, 0.6344], ["O", "8f", 0.0769, 0.0653, 0.089], ["O", "8f", 0.0862, 0.2411, 0.5227], ["O", "8f", 0.0904, 0.1281, 0.6937], ["O", "8f", 0.0917, 0.3025, 0.9433], ["O", "8f", 0.1098, 0.0391, 0.8855], ["O", "8f", 0.1132, 0.1533, 0.2859], ["O", "8f", 0.1249, 0.3481, 0.2315], ["O", "8f", 0.153, 0.4536, 0.8216], ["O", "8f", 0.193, 0.0826, 0.5253], ["O", "8f", 0.244, 0.2744, 0.8348], ["O", "8f", 0.2462, 0.237, 0.6357], ["O", "8f", 0.2497, 0.3971, 0.9933]], "relaxed_in": "r²SCAN", "before_relaxation": {"source": "a measured one from the Crystallography Open Database", "space_group": "C2/c", "cell": {"a": 12.822, "b": 12.709, "c": 12.358, "beta": 91.25}, "sites": [["Tm", "4e", 0, 0.0201, 0.25], ["Tm", "4e", 0, 0.4685, 0.25], ["P", "8f", 0.0251, 0.3494, 0.5331], ["P", "8f", 0.1462, 0.0345, 0.9985], ["P", "8f", 0.1496, 0.168, 0.6028], ["P", "8f", 0.1769, 0.2493, 0.2596], ["P", "8f", 0.1821, 0.3629, 0.8909], ["O", "8f", 0.0263, 0.3987, 0.4257], ["O", "8f", 0.0604, 0.4033, 0.633], ["O", "8f", 0.0762, 0.0658, 0.0862], ["O", "8f", 0.0872, 0.2387, 0.5221], ["O", "8f", 0.0893, 0.1291, 0.692], ["O", "8f", 0.0907, 0.3015, 0.9444], ["O", "8f", 0.1126, 0.0368, 0.8847], ["O", "8f", 0.1142, 0.1554, 0.2835], ["O", "8f", 0.1277, 0.3501, 0.2303], ["O", "8f", 0.153, 0.4527, 0.8218], ["O", "8f", 0.1943, 0.0811, 0.527], ["O", "8f", 0.2413, 0.2725, 0.8348], ["O", "8f", 0.2452, 0.2359, 0.6356], ["O", "8f", 0.2497, 0.3959, 0.9919]]}}, "notes_on_the_results": {"notes": ["Through its 8 O, each Tm shares corners with 8 P. Through their 4 O, P1, P2 and P4 each share corners with 2 Tm and 2 P (P–O–P 125 to 142°). Through their 4 O, P3 and P5 each share corners with 1 Tm and 3 P (P–O–P 125 to 142°).", "The formation energy is relative to hcp Tm (taken without spin, though weak 5d moments would lower that metal by about 25 meV per atom in r²SCAN with 4f frozen), black P (measured enthalpies usually start from red P or else from white P, which lies higher) and O₂ molecules.", "Learned potentials relaxed some other structures of this formula and put them higher, and DFT didn't calculate them, so one may still be lower. The nearest is in space group P1, and is estimated to lie about 15 meV per atom higher.", "The relaxed crystal is itself among the listed phases, one from the Materials Project, and the Materials Project or the COD lists a sample in its space group.", "No moments survive from a start with parallel spins.", "The band gap is indirect, from the zone-boundary point k = (1, 0, 0) to Γ. The least direct gap lies at Γ. Here k is in the reciprocal axes of the conventional cell."]}, "run_times": {"relaxation_and_ground_state": ["The learned potential PET-OMat, first guess at the structure, which DFT may not use (80 atoms): 13 s on 4 vCPUs (Intel Xeon).", "Our DFT code, r²SCAN single point, 2 runs (80 atoms): 21 s (12 k-points, spin-polarised) and 24 s (36 k-points) on 16 vCPUs (AMD EPYC).", "Our DFT code, r²SCAN relaxation (80 atoms, 12 k-points, 7 steps): 29 s on 16 vCPUs (AMD EPYC).", "Our DFT code, r²SCAN single point with band energies, 2 runs (80 atoms, 12 k-points): 20 s (bands at 10 k-points) and 62 s (bands at 54 k-points) on 16 vCPUs (AMD EPYC).", "Together these used 42 vCPU-minutes."]}}